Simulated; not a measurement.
{"formula": "Cs3NpS4", "space_group": "Cmmm", "property": "magnetic ground state among collinear orders", "method": {"name": "r²SCAN+rVV10", "program": "dft", "known_error": "On compounds of Ce, Yb and the actinides in our tests, it told rightly whether a magnet has a net moment or is an antiferromagnet in 29 of 41, and gave moments to 30 of 43 that have no magnetic order."}, "notes": ["The moments are spins alone, and a site's is that within a sphere whose radius is about 0.4 of its atom's shortest bond.", "A label such as S1 counts that element's sites, in the structure's order.", "The values with spin–orbit coupling rest on a further run, with no atom moved and the spins started along c. All the others leave it out. A small change in an actinide's spin doesn't show that the coupling matters little.", "A partly filled 5f shell has several states in r²SCAN, and a calculation can end in one that is up to 0.1 eV per atom above the lowest, with another gap and another ranking of the magnetic orders.", "The moments on neptunium are the spins alone, without the orbital moment, which opposes the spin and is usually as large or larger. The real moments on neptunium, and their order, may be quite different, or they may vanish.", "The fillings of the 5f orbitals in these states weren't compared, so some of the difference between them may not be a coupling of the spins.", "r²SCAN puts the filled 5f levels of neptunium too high and the empty ones too low, so the real gap may be much wider than r²SCAN's."], "caution": "Some of these results are doubtful; see the notes after them.", "values": {"magnetic_order": "antiferromagnetic", "kind_of_order_is_decided_in_this_method": true, "net_moment_μB_per_formula_unit": 0.0, "site_moments_μB": {"Np": [2.38, -2.38], "S1": [0.08, -0.08], "S2": [0.16, -0.16]}, "with_spin_orbit": {"sizes_of_spin_moments_μB": {"Np": 2.18, "S": 0.1}}, "without_it_on_the_same_k_points": {"sizes_of_spin_moments_μB": {"Np": 2.38, "S": 0.12}}, "list_of_orders": [{"order": "the ground state's order (spins opposed in none of the Np–Np pairs at 4.27 Å and 3/4 at 8.33 Å)", "energy_meV_per_magnetic_atom": -42}, {"order": "spins opposed in all of the Np–Np pairs at 4.27 Å and half at 8.33 Å", "energy_meV_per_magnetic_atom": -24}, {"order": "spins opposed in all of the Np–Np pairs at 4.27 Å and all at 8.33 Å", "energy_meV_per_magnetic_atom": -2.7}, {"order": "spins opposed in half of the Np–Np pairs at 4.27 Å and 3/4 at 8.33 Å", "energy_meV_per_magnetic_atom": -1.8}, {"order": "parallel spins", "energy_meV_per_magnetic_atom": 0}]}, "structure": {"cell": {"a": 9.516, "b": 13.71, "c": 4.236}, "sites": [["Cs", "2a", 0, 0, 0], ["Cs", "4f", 0.25, 0.25, 0.5], ["Np", "2b", 0.5, 0, 0], ["S", "4h", 0.3106, 0, 0.5], ["S", "4i", 0, 0.3189, 0]], "relaxed_in": "r²SCAN+rVV10", "starting_structure": "a calculated one from the Alexandria database"}, "ground_state": {"method": "r²SCAN+rVV10", "program": "dft", "energy_above_hull_meV_per_atom": 78}, "notes_on_the_results": {"notes": ["By their coarse meshes of k-points, the list's energies can be several meV off.", "Spins are parallel out to 4.24 Å, and opposed in 3/4 of the Np–Np pairs at 8.34 Å and in none at 8.47 Å.", "This is the lowest state found from ten collinear starts. The list's distances and energies, per Np, are from rougher runs with fewer k-points, on the structure relaxed from parallel spins. With the two compared states relaxed and with the full k-points, this state lies 46 meV per Np below parallel spins. The list leaves out further states, from −1.7 up."]}}